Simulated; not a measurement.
{"formula": "Ba2Pt4CuSn3", "space_group": "P-4m2", "property": "orbital make-up of the electronic states", "method": {"name": "r²SCAN, with Löwdin's projections of the states", "program": "our DFT code", "known_error": "In our tests on 61 crystals, our DFT code and VASP agreed within 0.05 eV on a centre and 1 point on a share nine times in ten, but another choice of orbitals often changes a share by 10 to 60% of itself, and typically moves a centre by 0.1 eV, or by 0.3 for an early metal's d and 0.7 for a metal's p."}, "notes": ["Our DFT code projects the states on free atoms' orbitals, made orthogonal by Löwdin's method, and our own script averages over energy, so counts and shares are approximate.", "A shell's centre is the mean energy of the middle 80% of its filled states, over all its element's atoms, and its marks are the means around their 10% and 90% points. Its count includes its share of the bonds, so a formally empty shell has one too.", "Energies are from the Fermi level, and states are counted down to −12 eV, or −17 for Ba 5p, Sn 5s and Sn 5p. A shell may have gaps between its marks, so its centre is a mean and needn't be a level. Weight in a distant band can pull a mark far out, and the centre too.", "Densities of states are of both spins, and are converged to about 5%, except beside narrow peaks and in dips. Those at the Fermi level are averaged over about 0.1 eV, so beside a steep edge they take in its tail.", "The rest of the states lies in shells that aren't named, such as most elements' outer s, or in no orbital, as between the atoms. Most metals' empty p shells aren't projected on, so their neighbours' counts and shares take in part of that weight.", "The empty d shell of Ba is projected on for the shares, and not for the counts.", "The d shell of Ba is wide enough to take in part of the neighbours' states, so its weight at the Fermi level can be too high.", "These states are calculated without spin–orbit coupling, which would split Ba 5p, Pt 5d and Sn 5p."], "values": {"filled_shells": {"Ba 5p": {"electrons_per_atom": 6.0, "centre_eV": -13.34, "lower_mark_eV": -13.5, "upper_mark_eV": -12.4}, "Pt 5d": {"electrons_per_atom": 9.2, "centre_eV": -3.14, "lower_mark_eV": -4.5, "upper_mark_eV": -1.6}, "Cu 3d": {"electrons_per_atom": 9.8, "centre_eV": -2.17, "lower_mark_eV": -3.4, "upper_mark_eV": -1.3}, "Sn 5s": {"electrons_per_atom": 1.6, "centre_eV": -7.63, "lower_mark_eV": -9.1, "upper_mark_eV": -1.9}, "Sn 5p": {"electrons_per_atom": 2.9, "centre_eV": -3.22, "lower_mark_eV": -5.9, "upper_mark_eV": -0.4}}, "states_at_the_fermi_level_per_eV_per_atom": 0.5, "mean_states_per_eV_per_atom_in_ranges_from_the_fermi_level": {"−1.5 to 0 eV": 0.63, "−0.3 to 0 eV": 0.51, "0 to 0.3 eV": 0.54, "0 to 1.5 eV": 0.43}, "shares_at_the_fermi_level_percent": {"Sn 5p": 37, "Pt 5d": 25, "Ba 5d": 19, "Sn 5s": 3, "Cu 3d": 3, "the rest": 13}, "states_at_the_fermi_level_per_eV_per_atom_of_its_element": {"Ba 5d": 0.49, "Pt 5d": 0.31, "Cu 3d": 0.14, "Sn 5s": 0.056, "Sn 5p": 0.62}}, "structure": {"cell": {"a": 4.66, "c": 10.733}, "sites": [["Ba", "2g", 0, 0.5, 0.256], ["Pt", "1a", 0, 0, 0], ["Pt", "1b", 0.5, 0.5, 0], ["Pt", "2g", 0, 0.5, 0.6227], ["Cu", "1c", 0.5, 0.5, 0.5], ["Sn", "1d", 0, 0, 0.5], ["Sn", "2g", 0, 0.5, 0.8756]], "relaxed_in": "r²SCAN", "starting_structure": "a calculated one from the Alexandria database"}, "ground_state": {"method": "r²SCAN", "program": "our DFT code", "energy_above_hull_meV_per_atom": 63, "magnetic_order": "none"}, "notes_on_the_results": {"notes": ["Within 1.5 eV of the Fermi level the density of states, per eV and atom and averaged over about 0.1 eV, is highest (1.02) at −1.40 eV. Within 1.5 eV of the Fermi level it is lowest (0.35) at +1.20 eV."]}, "run_times": {"this_property": ["Our DFT code, r²SCAN single point with density of states, 2 runs (10 atoms, 256 k-points, 1,176-point k-mesh for the density of states): 41 to 44 s each on 16 vCPUs (AMD EPYC).", "Of these, the runs added for the analysis of the shells (methods run: r²SCAN) used 11 vCPU-minutes.", "Of these, the runs added for the analysis of the Fermi level (methods run: r²SCAN) used 12 vCPU-minutes.", "A calculation may also rest on runs that weren't added for it."]}}